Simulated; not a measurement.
{"step": "CCCCC* → CCCC* + C*", "face": "MnP-type RhSi(011)", "about": "Part of a survey of atoms and small clusters of C, B, Si and P, some with N or O, which a precursor or co-reactant might leave in the thermal atomic layer deposition of RhSi on itself. The slab was cut from the crystal at rev-vdW-DF2's lattice (a = 5.570, b = 3.107, c = 6.393 Å), and is 7.0 Å thick, with its lowest 50% of atoms held and Si outermost. In rev-vdW-DF2 it had the lowest surface energy of 38 endings of 9 low-index faces that aren't polar, each in its smallest cell, at chemical potentials midway between those of the film's equilibria with its two neighbouring solids. In rev-vdW-DF2's tests of this slab with Cl, CO and an adatom, a finer k-mesh than the energies' moved an energy of adsorption by up to 0.02 eV (1.2%), and more held layers by 0.05 eV (3.8%), where the percentages are of those energies' mean size. The film is taken to be this form of the crystal, though it may grow in another, or be amorphous.", "method": "Plane-wave PAW DFT in our DFT code. rev-vdW-DF2 made the structures and vibrations, from starts that learned potentials proposed, and r²SCAN+rVV10, optB88-vdW and RPBE are single points on those structures. optB88-vdW is close kin to rev-vdW-DF2, so their agreement shows little, and RPBE has no dispersion, so it binds large fragments too weakly. A star marks what is adsorbed. Each fragment is alone in its cell on a clean face, where a film that grows is crowded and rough. Energies are electronic, with no zero-point energy unless they say so. The slab is Rh48Si48, with its lowest 48 atoms held, in a cell of 1.58 nm² by 22.5 Å, with a dipole correction. Its k-mesh is 2×2 shifted for structures and 2×2 shifted for energies, which are extrapolated from a Gaussian smearing of 0.2 eV. Each energy had a search for lower electronic states. rev-vdW-DF2's also tested for a magnet, and the other methods have spin only where it found one. Wavenumbers are with the slab held still, so by the reduced mass the stretch of a bond to one of its atoms is too low, by up to about half where that atom is much the lighter. Reactants and products are each at their lowest found, and apart, from runs that aren't among those timed here. Atoms count as bonded within 1.22 times the sum of their covalent radii plus 0.1 Å, and hollows of different stacking aren't told apart.", "search": "The learned potential PET-MAD began 18 scans and 40 guesses with the bonds half made, and refined the lowest, which it also tried at 24 other places. Another learned potential climbed from 32 copies of the lowest tops. DFT tried 4 of the lowest paths, and a lower one may exist. Moves between sites and conformers are taken to be faster than the step. One calculator jumped between all these structures, which is the likely cause of any warning on its trajectory's energy.", "known_errors": ["Against 15 barriers of small molecules on Ru, Rh, Ir and NiAl, derived from measurements (three are those of functionals that match molecular beams, one of them RPBE), the mean absolute error was 0.41 eV (46% of the mean size) in rev-vdW-DF2, 0.50 (55%) in r²SCAN+rVV10, 0.35 (39%) in optB88-vdW and 0.16 (18%) in RPBE. On average rev-vdW-DF2 put the 7 from the gas 0.56 eV (77%) too low, the 5 splittings on the surface 0.29 eV (31%) too low and the 3 recombinations 0.28 eV (22%) too high. In rev-vdW-DF2, 29 differences between them of over 0.2 eV (0.87 on average) were 58% off, and 86% had the right sign. So rev-vdW-DF2 missed our pass mark (0.2 eV and 25%, with differences under 50% off and 85% right in sign). RPBE met it. Trends between faces are barely tested. No measured case had a halogen, a precursor or a large ligand, or was on Mo or a silicide.", "No measured case had B, Si, P, a bare cluster or a C–C scission, and the error in an energy of formation grows with each atom.", "A random 162 steps were searched again on PET-MAD alone, about three times as hard and from another seed. In rev-vdW-DF2 its top was over 0.1 eV lower (about 14% of a typical barrier) in 24, and that much higher in 11. Only 10 of the lower ones were converged saddles that lead to the products, and those were at most 0.5 eV lower.", "As a test of the program alone, VASP made r²SCAN+rVV10 single points on the same structures for 1099 steps of smaller fragments without spin. Its barriers differed from our DFT code's by a mean 0.004 eV (0.6% of their mean size), and by at most 0.03."], "outcome": "The top is a saddle that was converged on DFT's forces, with a negative curvature along its mode. DFT relaxations from its two sides gave the structures before and after it. Those could stop at 0.05 eV/Å, so either may be a shelf and no true minimum.", "top_above_the_reactants_eV": {"rev-vdW-DF2": 1.96, "r²SCAN+rVV10": 2.12, "optB88-vdW": 1.88, "RPBE": 1.79, "range": "0.33 eV, 17% of their mean size (0.24 eV without RPBE)"}, "reaction_energy_eV": {"rev-vdW-DF2": 0.89, "r²SCAN+rVV10": 0.91, "optB88-vdW": 0.79, "RPBE": 0.73, "range": "0.18 eV, 22% of their mean size (0.12 eV without RPBE)", "signs": "agree"}, "rates": {"about": "By transition-state theory, at kT/h over the highest in free energy of the top and the two sides, with no tunnelling, diffusion or count of equivalent paths. Where two fragments meet, a constant is per site, and is to be multiplied by both coverages. The adsorbate's atoms vibrate harmonically on a rigid slab, with imaginary modes and those under 50 cm⁻¹ raised to that, which understates the entropy of what is loosely bound.", "°C": [200, 300, 400], "forward": {"rev-vdW-DF2_zero_point_change_to_the_top_eV": -0.07, "rev-vdW-DF2_prefactor_over_the_top_at_300_°C_per_s": "2.1e+13", "log10_rate_constant_per_s": {"rev-vdW-DF2": [-6.9, -3.3, -0.8], "r²SCAN+rVV10": [-8.6, -4.8, -2.0], "optB88-vdW": [-6.0, -2.6, -0.2], "RPBE": [-5.1, -1.8, 0.5], "range": [3.5, 3.0, 2.5], "range_without_RPBE": [2.6, 2.2, 1.8]}}, "backward": {"rev-vdW-DF2_zero_point_change_to_the_top_eV": -0.03, "rev-vdW-DF2_prefactor_over_the_top_at_300_°C_per_s": "7.0e+12", "log10_rate_constant_per_s": {"rev-vdW-DF2": [1.7, 3.7, 5.1], "r²SCAN+rVV10": [0.2, 2.5, 4.0], "optB88-vdW": [1.6, 3.6, 5.0], "RPBE": [1.8, 3.8, 5.1], "range": [1.6, 1.3, 1.1], "range_without_RPBE": [1.5, 1.2, 1.1]}}}, "in_rev-vdW-DF2": {"apart": {"CCCCC*": "C to 1 Rh and 1 Si (×2); C to 1 Rh (×2); C to 1 Si", "C*": "C to 2 Rh and 2 Si", "CCCC*": "C to 1 Rh and 1 Si; C to 1 Si"}, "along_the_path": {"before": {"eV_against_the_top_on_the_structures_mesh": -1.47, "parting_C4–C5_Å": 1.44, "bonded": "C to 1 Rh and 1 Si (×2); C to 2 Rh and 2 Si"}, "top": {"eV_against_the_top_on_the_structures_mesh": 0.0, "parting_C4–C5_Å": 2.16, "bonded": "C to 1 Si (×2); C to 2 Rh and 2 Si"}, "after": {"eV_against_the_top_on_the_structures_mesh": -0.43, "parting_C4–C5_Å": 2.81, "bonded": "C to 1 Si (×2); C to 2 Rh and 2 Si"}}, "at_the_top": {"bonds_to_the_slab_Å": {"C1–Si(s)": [1.81], "C4–Si(s)": [1.84], "C5–Si(s)": [1.82, 2.08], "C5–Rh(s)": [2.02, 2.18]}, "own_bonds_Å": {"C1–C2": 1.26, "C2–C3": 1.33, "C3–C4": 1.27}, "bader_charge_e": -2.85, "bader_charges_e": {"C1": -0.65, "C2": -0.18, "C3": -0.11, "C4": -0.61, "C5": -1.29}, "work_function_eV": {"clean": 4.84, "with_it": 5.1}, "d_band_centre_of_the_bonded_atoms_when_clean_eV": -2.06, "largest_move_of_a_slab_atom_Å": 0.38, "wavenumbers_cm-1": "253i 90 147 248 281 316 355 424 444 463 501 643 1105 1834 1893", "structure_Å": "C1 0.00 0.00 1.74; C2 1.18 0.04 2.18; C3 2.51 0.13 2.22; C4 3.69 0.16 1.75; C5 4.40 -1.63 0.78; Si(s) -1.05 -0.03 0.26; Si(s) 4.89 0.36 0.37; Rh(s) 5.56 -1.80 -0.87; Rh(s) 2.96 -0.87 -0.66; Si(s) 3.49 -3.13 0.29"}}, "run_times": ["a search for a fragment's poses with the learned potential PET-MAD (101 atoms): 751 s on 16 vCPUs (Intel Xeon).", "a search for a step's saddles with the learned potential PET-MAD (101 atoms): 609 s on 16 vCPUs (AMD EPYC).", "rev-vdW-DF2 search for a saddle and its ends in our DFT code, with the learned potential PET-MAD choosing the steps, 2 runs (101 atoms): 733 to 1,673 s each on 16 vCPUs (Intel Xeon).", "rev-vdW-DF2 relaxation of a slab in our DFT code (96 atoms): 34 s on 16 vCPUs (AMD EPYC).", "rev-vdW-DF2 single point on a slab in our DFT code, with a search for lower electronic states, 3 runs (96 to 101 atoms): 20 to 540 s each on 16 vCPUs (AMD EPYC, Intel Xeon).", "r²SCAN+rVV10 single point on a slab in our DFT code, with a search for lower electronic states, 2 runs (96 to 101 atoms): 98 to 216 s each on 16 vCPUs (AMD EPYC, Intel Xeon).", "optB88-vdW single point on a slab in our DFT code, with a search for lower electronic states, 2 runs (96 to 101 atoms): 34 to 47 s each on 16 vCPUs (AMD EPYC).", "RPBE single point on a slab in our DFT code, with a search for lower electronic states, 2 runs (96 to 101 atoms): 19 to 27 s each on 16 vCPUs (AMD EPYC).", "searches for saddles and their ends with a learned potential, and not DFT (101 atoms): 16 s on one shared H100.", "rev-vdW-DF2 force constants of an adsorbate by finite differences in our DFT code (101 atoms): 1,045 s on 16 vCPUs (AMD EPYC)."]}